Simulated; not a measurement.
{"material": "Cu(001) on K-ended KMgF₃(001) (cubic perovskite structure)", "family": "metal films on oxides and halides", "design": {"metal": "Cu(001)", "substrate": "KMgF3(001):K"}, "interface": "Cu(001) on K-ended KMgF₃(001) (cubic perovskite structure)", "metal_structure": "fcc", "model": "A clean film on a clean face, at 0 K. It is strained to a common cell with at least six of its atoms to a layer, and never to a smaller one or a multiple of that, even where the two lattices match, so it usually meets the face at many different sites. The work of adhesion is the work to part them, or twice the metal's surface energy if that is less. The contact angle follows from it by the Young–Dupré equation.", "method": "r²SCAN+rVV10 with PAW, in the DFT code. The learned potential PET-MAD searched for the face's reconstruction and the film's placing, and DFT relaxed the lowest that it found, with the ceramic's lower half held and the film's outer layers rigid. There is no dipole correction. Each material's crystal, the ceramic's surface energy and the metal's were calculated once beforehand, and aren't among this design's timed runs. The crystals are from the DFT code, and a surface energy whose method isn't given above is from the DFT code.", "check_against_measurements": {"summary": "The work of adhesion was compared with published wetting, mostly read at second hand (Harding 1970, Ogino 1973, Li 1992, Gladkikh 2015, and others). Nearly all is of liquid drops, whose works were divided by 0.78, the median ratio of the liquids' measured tensions to the calculated surface energies. On 46 pairs, changes were 0.73 J/m² off, against 0.84 for predicting none, but changes of substrate alone were no better than predicting none, and Fe, Co and Ni on silica came out about 1 J/m² too low. So the least change is supported only for a change of metal. A single contact angle, fitted to all pairs, does better, at 0.60. Pairs that reacted in the laboratory were left out, though some are allowed here, such as Ti on MgO. The angle was not scored, and the height and the barrier are unchecked. Three pairs that were found later, on Y₂O₃ and BaTiO₃, were missed by 0.4 to 0.6 J/m², and leave those figures nearly as they are. Only 16 of the listed crystals were compared, so the rest are unchecked, as are films of Sb, Bi and compounds.", "properties": {"work of adhesion": {"bar": "missed, with an error in a change of 0.73 J/m² where at most 0.45 was allowed, and 73% of signs right where 80% were needed", "least_change_taken_as_resolved": "0.8 J/m²"}}, "failed": {"a work of adhesion's change between two substrates": "an error in a change of 0.68 J/m², against a bar of 0.45 and 0.60 for predicting no change"}}, "warnings": ["This face's ending names its highest atoms, or an ionic crystal's highest cation, which needn't make up its whole outer plane."], "work_of_adhesion_J_per_m2": 0.32, "work_to_part_J_per_m2": 0.32, "work_to_part_before_sides_relax_J_per_m2": 0.33, "work_to_part_by_PET_MAD_J_per_m2": 0.09, "given_back_as_sides_relax_J_per_m2": {"film": 0.01, "ceramic": 0.01}, "contact_angle_degrees": 148, "metal_surface_energy_J_per_m2": 2.02, "ceramic_surface_energy_mean_of_both_faces_J_per_m2": 0.71, "first_layer_above_highest_ceramic_atom_angstrom": 2.94, "first_layer_to_nearest_ceramic_atom": {"Cu–K": {"least_angstrom": 3.19, "mean_angstrom": 3.48, "film_atoms": 13, "film_atoms_near_the_least": 8, "near_means_within_angstrom": 0.35}, "Cu–F": {"least_angstrom": 2.87, "mean_angstrom": 3.36, "film_atoms": 13, "film_atoms_near_the_least": 4, "near_means_within_angstrom": 0.35}, "Cu–Mg": {"least_angstrom": 4.85, "mean_angstrom": 5.2, "film_atoms": 13, "film_atoms_near_the_least": 7, "near_means_within_angstrom": 0.35}}, "in_the_top_angstrom_of_a_cell_of_the_bare_face": "1 F and 1 K", "area_angstrom2": 78.5, "film_principal_strains": [-0.0241, -0.0241], "angle_as_laid_between_film_shortest_in_plane_bond_and_face_shortest_repeat_degrees": 29.7, "k_mesh": [3, 3, 1], "electron_barrier_with_HSE06_edges_eV": 5.18, "ceramic_HSE06_gap_on_its_mesh_eV": 9.71, "barrier_range_over_the_middle_atoms_eV": 0.12, "barrier_definition": "The bulk's HSE06 conduction edge, lined up on the electrostatic potential at the slab's middle atoms, less the slab's r²SCAN+rVV10 Fermi level. The range is the span of those atoms' line-ups. That span is between single sites of a thin, relaxed slab, and isn't the mean's error. In 173 test designs the innermost atoms alone moved the mean by at most about 0.25 eV.", "crystals": ["KMgF₃ is indexed in Pm-3m, with a = 3.962 Å, as DFT relaxed it. It started from the Crystallography Open Database's entry 9006966, which PET-MAD relaxed first."], "structure_relaxed_by_PET_MAD": {"cell_angstrom": [[3.962, 7.924, 0.0], [-7.924, 3.962, 0.0], [0.0, 0.0, 29.559]], "elements": ["K", "K", "K", "K", "K", "F", "F", "F", "F", "F", "Mg", "Mg", "Mg", "Mg", "Mg", "F", "F", "F", "F", "F", "F", "F", "F", "F", "F", "K", "K", "K", "K", "K", "F", "F", "F", "F", "F", "Mg", "Mg", "Mg", "Mg", "Mg", "F", "F", "F", "F", "F", "F", "F", "F", "F", "F", "K", "K", "K", "K", "K", "F", "F", "F", "F", "F", "Mg", "Mg", "Mg", "Mg", "Mg", "F", "F", "F", "F", "F", "F", "F", "F", "F", "F", "Cu", "Cu", "Cu", "Cu", "Cu", "Cu", "Cu", "Cu", "Cu", "Cu", "Cu", "Cu", "Cu", "Cu", "Cu", "Cu", "Cu", "Cu", "Cu", "Cu", "Cu", "Cu", "Cu", "Cu", "Cu", "Cu", "Cu", "Cu", "Cu", "Cu", "Cu", "Cu", "Cu", "Cu", "Cu", "Cu", "Cu", "Cu", "Cu", "Cu", "Cu", "Cu", "Cu", "Cu", "Cu", "Cu", "Cu", "Cu", "Cu", "Cu", "Cu", "Cu"], "positions_angstrom": [[-3.947, 3.954, 15.415], [-3.962, 7.934, 15.418], [-7.936, 3.948, 15.419], [-0.003, 3.965, 15.41], [0.01, 7.94, 15.418], [-1.993, 1.99, 15.494], [-1.987, 5.926, 15.516], [-1.981, 9.903, 15.505], [-5.925, 5.971, 15.535], [2.002, 5.943, 15.497], [-1.978, 1.983, 13.521], [-1.979, 5.946, 13.531], [-1.979, 9.908, 13.527], [-5.939, 5.946, 13.539], [1.983, 5.945, 13.522], [-3.961, 1.984, 13.485], [-3.961, 5.945, 13.5], [-3.959, 9.907, 13.485], [0.005, 1.98, 13.508], [0.001, 5.947, 13.502], [-1.976, 3.964, 13.488], [-1.979, 7.925, 13.502], [-5.942, 3.967, 13.514], [1.981, 3.962, 13.493], [1.982, 7.926, 13.492], [-3.962, 3.964, 11.521], [-3.961, 7.922, 11.521], [0.004, -0.0, 11.52], [0.003, 3.961, 11.52], [0.0, 7.923, 11.519], [-1.975, 1.98, 11.518], [-1.98, 5.947, 11.521], [-1.981, 9.91, 11.519], [-5.944, 5.94, 11.523], [1.978, 5.943, 11.518], [-1.981, 1.981, 9.528], [-1.981, 5.943, 9.528], [-1.981, 9.905, 9.528], [-5.943, 5.943, 9.528], [1.981, 5.943, 9.528], [-3.962, 1.981, 9.528], [-3.962, 5.943, 9.528], [-3.962, 9.905, 9.528], [0.0, 1.981, 9.528], [0.0, 5.943, 9.528], [-1.981, 3.962, 9.528], [-1.981, 7.924, 9.528], [-5.943, 3.962, 9.528], [1.981, 3.962, 9.528], [1.981, 7.924, 9.528], [-3.962, 3.962, 7.5], [-3.962, 7.924, 7.5], [-7.924, 3.962, 7.5], [0.0, 3.962, 7.5], [0.0, 7.924, 7.5], [-1.981, 1.981, 7.549], [-1.981, 5.943, 7.549], [-1.981, 9.905, 7.549], [-5.943, 5.943, 7.549], [1.981, 5.943, 7.549], [-1.981, 1.981, 5.614], [-1.981, 5.943, 5.614], [-1.981, 9.905, 5.614], [-5.943, 5.943, 5.614], [1.981, 5.943, 5.614], [-3.962, 1.981, 5.5], [-3.962, 5.943, 5.5], [-3.962, 9.905, 5.5], [0.0, 1.981, 5.5], [0.0, 5.943, 5.5], [-1.981, 3.962, 5.5], [-1.981, 7.924, 5.5], [-5.943, 3.962, 5.5], [-5.943, 7.924, 5.5], [1.981, 7.924, 5.5], [-9.377, 12.695, 18.607], [-10.583, 14.837, 18.6], [-4.8, 9.658, 18.594], [-6.021, 11.79, 18.617], [-7.24, 13.923, 18.597], [-8.454, 16.054, 18.659], [-9.68, 18.18, 18.512], [-3.893, 13.009, 18.641], [-5.106, 15.142, 18.625], [-6.326, 17.282, 18.55], [-11.511, 11.486, 18.659], [-2.967, 16.36, 18.636], [-8.148, 10.562, 18.633], [-9.828, 11.021, 20.416], [-11.049, 13.166, 20.416], [-5.261, 7.971, 20.409], [-6.472, 10.113, 20.422], [-7.697, 12.248, 20.411], [-8.913, 14.374, 20.417], [-10.133, 16.519, 20.411], [-4.34, 11.328, 20.412], [-5.566, 13.467, 20.421], [-6.776, 15.606, 20.411], [-8.005, 17.734, 20.409], [-3.417, 14.682, 20.41], [-4.654, 16.817, 20.413], [-9.371, 12.704, 22.278], [-10.59, 14.838, 22.278], [-4.8, 9.656, 22.278], [-6.019, 11.79, 22.278], [-7.238, 13.923, 22.278], [-8.457, 16.057, 22.278], [-9.676, 18.19, 22.278], [-3.885, 13.009, 22.278], [-5.104, 15.142, 22.278], [-6.323, 17.276, 22.278], [-11.505, 11.485, 22.278], [-2.971, 16.362, 22.278], [-8.152, 10.571, 22.278], [-9.828, 11.028, 24.059], [-11.048, 13.161, 24.059], [-5.257, 7.98, 24.059], [-6.476, 10.114, 24.059], [-7.695, 12.247, 24.059], [-8.914, 14.38, 24.059], [-10.133, 16.514, 24.059], [-4.342, 11.333, 24.059], [-5.562, 13.466, 24.059], [-6.781, 15.6, 24.059], [-8.0, 17.733, 24.059], [-3.428, 14.685, 24.059], [-4.647, 16.819, 24.059]]}, "structure_relaxed_by_DFT": {"cell_angstrom": [[3.962, 7.924, 0.0], [-7.924, 3.962, 0.0], [0.0, 0.0, 29.559]], "elements": ["K", "K", "K", "K", "K", "F", "F", "F", "F", "F", "Mg", "Mg", "Mg", "Mg", "Mg", "F", "F", "F", "F", "F", "F", "F", "F", "F", "F", "K", "K", "K", "K", "K", "F", "F", "F", "F", "F", "Mg", "Mg", "Mg", "Mg", "Mg", "F", "F", "F", "F", "F", "F", "F", "F", "F", "F", "K", "K", "K", "K", "K", "F", "F", "F", "F", "F", "Mg", "Mg", "Mg", "Mg", "Mg", "F", "F", "F", "F", "F", "F", "F", "F", "F", "F", "Cu", "Cu", "Cu", "Cu", "Cu", "Cu", "Cu", "Cu", "Cu", "Cu", "Cu", "Cu", "Cu", "Cu", "Cu", "Cu", "Cu", "Cu", "Cu", "Cu", "Cu", "Cu", "Cu", "Cu", "Cu", "Cu", "Cu", "Cu", "Cu", "Cu", "Cu", "Cu", "Cu", "Cu", "Cu", "Cu", "Cu", "Cu", "Cu", "Cu", "Cu", "Cu", "Cu", "Cu", "Cu", "Cu", "Cu", "Cu", "Cu", "Cu", "Cu", "Cu"], "positions_angstrom": [[-3.959, 3.952, 15.36], [-3.96, 7.933, 15.36], [-7.933, 3.958, 15.362], [-0.002, 3.964, 15.361], [0.007, 7.928, 15.362], [-1.997, 1.986, 15.473], [-1.989, 5.918, 15.496], [-1.985, 9.904, 15.481], [-5.935, 5.965, 15.508], [2.002, 5.944, 15.474], [-1.982, 1.982, 13.501], [-1.982, 5.94, 13.51], [-1.981, 9.906, 13.504], [-5.942, 5.946, 13.515], [1.983, 5.943, 13.501], [-3.964, 1.981, 13.467], [-3.963, 5.943, 13.482], [-3.96, 9.906, 13.465], [0.002, 1.981, 13.485], [-0.0, 5.944, 13.483], [-1.98, 3.962, 13.468], [-1.98, 7.921, 13.483], [-5.944, 3.966, 13.487], [1.981, 3.962, 13.474], [1.981, 7.925, 13.47], [-3.963, 3.964, 11.496], [-3.962, 7.923, 11.496], [0.002, 0.001, 11.496], [0.001, 3.962, 11.496], [-0.001, 7.923, 11.496], [-1.978, 1.981, 11.509], [-1.982, 5.945, 11.512], [-1.981, 9.906, 11.51], [-5.943, 5.942, 11.514], [1.978, 5.942, 11.509], [-1.981, 1.981, 9.528], [-1.981, 5.943, 9.528], [-1.981, 9.905, 9.528], [-5.943, 5.943, 9.528], [1.981, 5.943, 9.528], [-3.962, 1.981, 9.528], [-3.962, 5.943, 9.528], [-3.962, 9.905, 9.528], [0.0, 1.981, 9.528], [0.0, 5.943, 9.528], [-1.981, 3.962, 9.528], [-1.981, 7.924, 9.528], [-5.943, 3.962, 9.528], [1.981, 3.962, 9.528], [1.981, 7.924, 9.528], [-3.962, 3.962, 7.5], [-3.962, 7.924, 7.5], [-7.924, 3.962, 7.5], [0.0, 3.962, 7.5], [0.0, 7.924, 7.5], [-1.981, 1.981, 7.549], [-1.981, 5.943, 7.549], [-1.981, 9.905, 7.549], [-5.943, 5.943, 7.549], [1.981, 5.943, 7.549], [-1.981, 1.981, 5.614], [-1.981, 5.943, 5.614], [-1.981, 9.905, 5.614], [-5.943, 5.943, 5.614], [1.981, 5.943, 5.614], [-3.962, 1.981, 5.5], [-3.962, 5.943, 5.5], [-3.962, 9.905, 5.5], [0.0, 1.981, 5.5], [0.0, 5.943, 5.5], [-1.981, 3.962, 5.5], [-1.981, 7.924, 5.5], [-5.943, 3.962, 5.5], [-5.943, 7.924, 5.5], [1.981, 7.924, 5.5], [-9.375, 12.701, 18.442], [-10.584, 14.837, 18.436], [-4.806, 9.659, 18.429], [-6.019, 11.79, 18.462], [-7.236, 13.921, 18.438], [-8.451, 16.053, 18.497], [-9.68, 18.179, 18.351], [-3.891, 13.007, 18.481], [-5.106, 15.139, 18.462], [-6.319, 17.287, 18.378], [-11.51, 11.488, 18.497], [-2.971, 16.361, 18.476], [-8.145, 10.57, 18.473], [-9.83, 11.022, 20.252], [-11.049, 13.165, 20.252], [-5.261, 7.972, 20.245], [-6.472, 10.112, 20.262], [-7.697, 12.249, 20.25], [-8.915, 14.376, 20.254], [-10.131, 16.519, 20.248], [-4.34, 11.327, 20.249], [-5.565, 13.468, 20.262], [-6.776, 15.606, 20.247], [-8.002, 17.733, 20.242], [-3.42, 14.682, 20.247], [-4.655, 16.819, 20.249], [-9.371, 12.703, 22.106], [-10.59, 14.837, 22.106], [-4.8, 9.656, 22.106], [-6.019, 11.789, 22.106], [-7.238, 13.922, 22.106], [-8.457, 16.056, 22.106], [-9.676, 18.189, 22.106], [-3.885, 13.008, 22.106], [-5.104, 15.142, 22.106], [-6.324, 17.275, 22.106], [-11.505, 11.484, 22.106], [-2.971, 16.361, 22.106], [-8.152, 10.57, 22.106], [-9.829, 11.027, 23.887], [-11.048, 13.16, 23.887], [-5.257, 7.979, 23.887], [-6.476, 10.113, 23.887], [-7.695, 12.246, 23.887], [-8.914, 14.38, 23.887], [-10.133, 16.513, 23.887], [-4.343, 11.332, 23.887], [-5.562, 13.465, 23.887], [-6.781, 15.599, 23.887], [-8.0, 17.732, 23.887], [-3.428, 14.684, 23.887], [-4.647, 16.818, 23.887]]}, "run_times": ["search of a film's placings with PET-MAD (127 atoms): 112 s on 16 vCPUs (AMD EPYC).", "r²SCAN+rVV10 relaxation of a slab, 5 runs (52 to 127 atoms): 27 to 147 s each on 16 vCPUs (AMD EPYC).", "r²SCAN+rVV10 relaxation of a joined cell (127 atoms): 836 s on 16 vCPUs (AMD EPYC).", "r²SCAN+rVV10 relaxation of a bare slab, 2 runs (75 atoms): 93 to 115 s each on 16 vCPUs (AMD EPYC, Intel Xeon).", "r²SCAN+rVV10 relaxation of a bare film in the DFT code, 2 runs (52 atoms): 138 to 478 s each on 16 vCPUs (Intel Xeon).", "r²SCAN+rVV10 single point of a crystal (5 atoms): 4 s on 16 vCPUs (AMD EPYC).", "HSE06 single point of a crystal (5 atoms): 10 s on 16 vCPUs (AMD EPYC).", "r²SCAN+rVV10 single point of a joined cell (127 atoms): 77 s on 16 vCPUs (AMD EPYC)."]}